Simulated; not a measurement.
{"formula": "La4Ni3O10", "space_group": "Cmce", "property": "sound speeds, the Debye temperature, and rough estimates of the thermal conductivity", "method": {"name": "Christoffel's equation for sound, starting from the crystal as relaxed in vdW-DF3-opt2", "program": "VASP 6.6.1", "in_general": "The elastic constants, from strained cells in the ground state's own method, give the speeds and the Debye temperature. Cahill's model gives the conductivity of a glass, and Slack's formula a rough one for the crystal, with no scattering calculated and the anharmonicity guessed from Poisson's ratio. In our test on 51 measured crystals, with r²SCAN's elastic constants, Slack's was typically off by a factor of 2.6, either way. The ground state's own program gives the stresses. Our own scripts fit the elastic constants to them, and apply the published formulas.", "caveats": ["The ground state's runs didn't search the filling of the open d or f shell, so a state of lower energy, perhaps with a gap, may have been missed."]}, "values": {"longitudinal_sound_speed_of_a_polycrystal_in_km/s": null, "shear_sound_speed_of_a_polycrystal_in_km/s": null, "Debye_mean_of_the_sound_speeds_in_km/s": null, "highest_sound_speed_in_any_direction_in_km/s": null, "lowest_sound_speed_in_any_direction_in_km/s": null, "acoustic_impedance_of_a_polycrystal_in_MRayl": null, "Debye_temperature_from_the_elastic_constants_in_K": null, "least_lattice_thermal_conductivity_at_300_K_by_Cahill's_model_in_W/(m_K)": null, "lattice_thermal_conductivity_at_300_K_by_Slack's_formula_in_W/(m_K)": null}, "structure": {"cell": {"a": 5.386, "b": 27.691, "c": 5.453}, "sites": [["La", "8f", 0, 0.0673, 0.5002], ["La", "8f", 0, 0.1981, 0.4912], ["Ni", "4a", 0, 0, 0], ["Ni", "8f", 0, 0.1392, 0.9982], ["O", "8e", 0.25, 0.0068, 0.25], ["O", "8e", 0.25, 0.1339, 0.25], ["O", "8e", 0.25, 0.3556, 0.25], ["O", "8f", 0, 0.0697, 0.9541], ["O", "8f", 0, 0.2159, 0.0307]], "relaxed_in": "vdW-DF3-opt2", "starting_structure": "a measured one from the Crystallography Open Database"}, "notes_on_the_results": {"notes": ["Sound, from the elastic constants by VASP's vdW-DF3-opt2: not settled, since a strained cell's calculation failed."]}, "run_times": {"this_calculation": ["The learned potential PET-OMat, finite-difference Hessian to precondition DFT's relaxation (34 atoms): 17 s on 4 vCPUs (AMD EPYC).", "VASP, vdW-DF3-opt2 relaxation in a fixed cell for the elastic constants, unfinished (34 atoms, 9×9×9 k-mesh, spin-polarised): 5.0 h on 32 vCPUs (Intel Xeon).", "Together these used 160 vCPU-hours."]}}